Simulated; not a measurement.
{"formula": "AmPd2", "space_group": "Fd-3m", "property": "plasma frequency and Fermi velocity", "method": {"name": "r²SCAN", "program": "The DFT code and BoltzTraP2 26.3.1", "known_error": "In our tests on 28 metals, its plasma frequencies missed the measured ones by 13% in the median and were mostly too high, most of all in the magnets Fe and FeSn, at 1.7 and 2.6 times the measured."}, "notes": ["BoltzTraP2 interpolated the bands from 165 irreducible k-points. The sums over the Fermi surface are at 300 K, without spin–orbit coupling. The plasma frequency is Drude's, unscreened. All electrons are taken to have one mean free path λ, which isn't calculated. Correlations that make electrons heavier are left out.", "In reality an actinide's 5f bands are much changed by spin–orbit coupling and by correlation, which are left out, so these figures are only a rough guide wherever those bands reach the Fermi level.", "These are the figures of the magnetic order that is given, and can change much with that order.", "The remaining notes are on the crystal's structure and ground state.", "One compound that might be among its lowest competing phases, Am₁₀Pd₂₁ (structure by analogy, space group C2/m, with 62 atoms in its primitive cell), went uncalculated, so the energy above the hull may be too low.", "Nearly all the compounds of Am from which the hull is built are copies of like elements' compounds, so a missing competing phase is likelier than usual.", "A partly filled 5f shell has several states in r²SCAN, and a calculation can end in one that is up to 0.1 eV per atom above the lowest, with another gap and another ranking of the magnetic orders. In our tests, r²SCAN's volumes for metals with moments on americium ran from 4 to 15% too large. In our tests against measurement, r²SCAN bound trivalent americium too weakly, by about 0.8 eV for each Am atom, and tetravalent by 0.4. So it can make americium divalent where it really isn't.", "The ground state's moments on americium are the spins alone, without the orbital moments that spin–orbit coupling brings. In trivalent americium, the usual kind, the orbital moment cancels the spin, so americium may really have no moment.", "DFT can miss strong correlation in the 5f bands of americium, so the real states at the Fermi level may be quite different.", "r²SCAN can give a metal moments that are too large, or that the real one lacks, and can choose the wrong order."], "caution": "The crystal's structure or ground state is in some doubt; see the notes after the results.", "values": {"plasma_frequency_eV": 2.75, "rms_fermi_velocity_1e5_m_per_s": 3.06, "resistivity_times_mean_free_path_1e-16_ohm_m2": 23.3, "spin_polarisation_of_current_percent": 20}, "structure": {"origin_choice": 2, "cell": {"a": 7.734}, "sites": [["Am", "8a", 0.125, 0.125, 0.125], ["Pd", "16d", 0.5, 0.5, 0.5]], "relaxed_in": "r²SCAN", "starting_structure": "a guess, made by putting other elements into another crystal's structure, with its cell estimated from like compounds, by learned potentials and a fit to DFT's volumes"}, "ground_state": {"method": "r²SCAN", "program": "dft", "energy_above_hull_meV_per_atom": 0, "magnetic_order": "ferromagnetic"}, "notes_on_the_results": {"notes": ["The mean plasma frequency is 2.13 eV for the majority spin and 1.74 eV for the minority spin, which add in squares. In these sums the two spins have 0.50 and 0.10 states per eV and atom, with root-mean-square velocities of 2.60 and 4.64 × 10⁵ m/s. With one relaxation time, the current's spin polarisation is 20%, in favour of the majority spin.", "The remaining notes are on the crystal's structure and ground state.", "Spin–orbit coupling takes the ground state's density of states at the Fermi level from 0.72 to 1.48 per eV per atom. So large a change may come from a sharp peak, and is then unreliable."]}, "run_times": {"this_property": ["r²SCAN single point with band energies, 2 runs (6 atoms, 9×9×9 k-mesh, spin-polarised): 54 s (bands at 35 k-points) and 66 s (bands at 72 k-points) on 4 vCPUs (Intel Xeon).", "r²SCAN single point with band energies, 3 runs (6 atoms, 9×9×9 k-mesh, spin-polarised): from 30 s to 43 s (both of those: bands at 320 k-points) on 16 vCPUs (Intel Xeon), summing to 1.7 min.", "BoltzTraP2, band interpolation and Boltzmann transport, 3 runs (6 atoms, 19 bands): from 15 s (165 irreducible k-points) to 24 s (35 irreducible k-points) on 4 vCPUs (AMD EPYC), summing to 58 s.", "Together these used 39 vCPU-minutes."]}}